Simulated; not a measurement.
{"formula": "Tl2GeIBr3", "space_group": "I4mm", "property": "spin–orbit splittings at the band edges", "method": {"name": "r²SCAN with spin–orbit coupling", "program": "dft", "known_error": "In our tests on 11 semiconductors with no atom heavier than tellurium, r²SCAN's split-off energies were typically 5% under the measured ones (in Carrier and Wei, arXiv:cond-mat/0403409), while its gaps are usually too narrow, and its spin splittings have had only one test against measurement (Sakano et al., arXiv:1205.3005)."}, "notes": ["The bands, and so the gap, were made self-consistent with spin–orbit coupling, with no atom moved.", "Coordinates of k are in the reciprocal axes of the conventional cell.", "The remaining notes are on the crystal's structure and ground state.", "Without spin–orbit coupling, the gap in r²SCAN+rVV10 of a halide of Tl or Pb is typically about 10% too narrow."], "structure": {"cell": {"a": 5.364, "c": 16.951}, "sites": [["Tl", "2a", 0, 0, 0], ["Tl", "2a", 0, 0, 0.2738], ["Ge", "2a", 0, 0, 0.6224], ["I", "2a", 0, 0, 0.8052], ["Br", "2a", 0, 0, 0.4645], ["Br", "4b", 0, 0.5, 0.129]], "relaxed_in": "r²SCAN+rVV10", "starting_structure": "a calculated one from the Open Quantum Materials Database"}, "values": {"r²SCAN_gap_without_the_coupling_eV": 1.12, "r²SCAN_gap_with_the_coupling_eV": 1.05, "valence_top_at": "zone-boundary point k = (0.5, 0.5, 0)", "conduction_bottom_at": "zone-boundary point k = (0.5, 0.5, 0)", "valence_spin_splitting_meV": 0, "valence_spin_splitting_coefficient_α_eV_Å": 0.07, "conduction_spin_splitting_meV": 0, "conduction_spin_splitting_coefficient_α_eV_Å": 0.06}, "ground_state": {"method": "r²SCAN+rVV10", "program": "dft", "energy_above_hull_meV_per_atom": 45, "magnetic_order": "none"}, "notes_on_the_results": {"notes": ["Without the coupling, neither edge is a threefold level that lies clear of the other bands, so no split-off energy is given.", "Spins at the valence edge: the band's two branches lie within 1 meV of each other. Near the zone-boundary point k = (0.5, 0.5, 0) they part by 2αk, with a linear coefficient α of 0.07 eV Å along [1 −1 0] and next to nothing across it. The spins keep mostly to one axis, along [1 1 0]. Their component along it makes up 99% of their squared length, with each direction of k weighted by its splitting squared. The points that are equivalent to it, or nearly, have other axes, and over them all the share is 50%. Rashba's pattern makes up 42% of the spins' squared length, with the same weights.", "Spins at the conduction edge: the band's two branches lie within 1 meV of each other. Near the zone-boundary point k = (0.5, 0.5, 0) they part by 2αk, with a linear coefficient α of 0.06 eV Å along [1 1 0], under 0.05 along [1 −1 0], and next to nothing at right angles to both. The spins keep mostly to one axis, along [1 −1 0]. Their component along it makes up 91% of their squared length, with each direction of k weighted by its splitting squared. The points that are equivalent to it, or nearly, have other axes, and over them all the share is 50%. Rashba's pattern makes up 21% of the spins' squared length, with the same weights."]}, "run_times": {"this_property": ["r²SCAN single point, 2 runs (7 atoms): 9 s (36 k-points) and 16 s (147 k-points) on 4 vCPUs (Intel Xeon).", "r²SCAN single point with band energies, 4 runs (7 atoms, 36 k-points): from 11 s (bands at 7 k-points) to 25 s (bands at 50 k-points) on 4 vCPUs (Intel Xeon), summing to 64 s.", "r²SCAN+SOC single point with band energies (7 atoms, 36 k-points, with a search for the band edges over many further k-points): 11 s on 16 vCPUs (AMD EPYC).", "Together these used 8.9 vCPU-minutes."]}}